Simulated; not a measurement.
{"formula": "Ti2Fe3Ge2", "space_group": "R3m", "property": "orbital make-up of the electronic states", "method": {"name": "r²SCAN, with Löwdin's projections of the states", "program": "our DFT code", "known_error": "In our tests on 61 crystals, our DFT code and VASP agreed within 0.05 eV on a centre and 1 point on a share nine times in ten, but another choice of orbitals often changes a share by 10 to 60% of itself, and typically moves a centre by 0.1 eV, or by 0.3 for an early metal's d and 0.7 for a metal's p."}, "notes": ["Our DFT code projects the states on free atoms' orbitals, made orthogonal by Löwdin's method, and our own script averages over energy, so counts and shares are approximate.", "A shell's centre is the mean energy of the middle 80% of its filled states, over all its element's atoms, and its marks are the means around their 10% and 90% points. Its count includes its share of the bonds, so a formally empty shell has one too.", "Energies are from the Fermi level, and states are counted down to −12 eV, or −17 for Ti 3d, Ge 4s and Ge 4p. A shell may have gaps between its marks, so its centre is a mean and needn't be a level. Weight in a distant band can pull a mark far out, and the centre too.", "Densities of states are of both spins, and are converged to about 5%, except beside narrow peaks and in dips. Those at the Fermi level are averaged over about 0.1 eV, so beside a steep edge they take in its tail.", "The rest of the states lies in shells that aren't named, such as most elements' outer s, or in no orbital, as between the atoms. Most metals' empty p shells aren't projected on, so their neighbours' counts and shares take in part of that weight.", "The remaining notes are on the crystal's structure and ground state.", "r²SCAN puts the magnetic metals Cr, Fe and Co too low in energy beside many of their compounds, so one that has been made can seem unstable, most of all where that element is among its competing phases.", "r²SCAN can give a metal moments that are too large, or that the real one lacks, and can choose the wrong order."], "caution": "The crystal's structure or ground state is in some doubt; see the notes after the results.", "structure": {"cell": {"a": 4.077, "c": 19.549}, "sites": [["Ti", "3a", 0, 0, 0], ["Ti", "3a", 0, 0, 0.4841], ["Fe", "3a", 0, 0, 0.1236], ["Fe", "3a", 0, 0, 0.6141], ["Fe", "3a", 0, 0, 0.8714], ["Ge", "3a", 0, 0, 0.2468], ["Ge", "3a", 0, 0, 0.741]], "relaxed_in": "r²SCAN", "starting_structure": "a calculated one from the Open Quantum Materials Database"}, "values": {"filled_shells": {"Ti 3d": {"electrons_per_atom": 2.9, "centre_eV": -2.01, "lower_mark_eV": -5.1, "upper_mark_eV": -0.6}, "Fe 3d": {"electrons_per_atom": 7.0, "centre_eV": -1.95, "lower_mark_eV": -4.0, "upper_mark_eV": -0.7}, "Ge 4s": {"electrons_per_atom": 1.4, "centre_eV": -9.6, "lower_mark_eV": -10.7, "upper_mark_eV": -6.0}, "Ge 4p": {"electrons_per_atom": 3.2, "centre_eV": -3.76, "lower_mark_eV": -5.7, "upper_mark_eV": -1.3}}, "states_at_the_fermi_level_per_eV_per_atom": 0.23, "mean_states_per_eV_per_atom_in_ranges_from_the_fermi_level": {"−1.5 to 0 eV": 1.16, "−0.3 to 0 eV": 0.3, "0 to 0.3 eV": 0.62, "0 to 1.5 eV": 0.54}, "shares_at_the_fermi_level_percent": {"Fe 3d": 72, "Ti 3d": 15, "Ge 4p": 5, "Ge 4s": 1, "the rest": 6}, "states_at_the_fermi_level_per_eV_per_atom_of_its_element": {"Ti 3d": 0.12, "Fe 3d": 0.38, "Ge 4s": 0.007, "Ge 4p": 0.038}}, "ground_state": {"method": "r²SCAN", "program": "our DFT code", "energy_above_hull_meV_per_atom": 190, "magnetic_order": "ferromagnetic", "kind_of_order_is_decided_in_this_method": false}, "notes_on_the_results": {"notes": ["Within 1.5 eV of the Fermi level the density of states, per eV and atom and averaged over about 0.1 eV, is highest (1.93) at −1.05 eV. It stays above half of that from −2.18 to −0.48 eV, which reaches beyond those 1.5 eV. Within 1.5 eV of the Fermi level it is lowest (0.037) at +1.10 eV.", "The remaining notes are on the crystal's structure and ground state.", "The magnetic order is undecided, since the lowest states are too close to rank with confidence."]}, "run_times": {"this_property": ["Our DFT code, r²SCAN single point with density of states (7 atoms, 10×10×10 k-mesh, 19×19×19 k-mesh for the density of states, spin-polarised): 97 s on 16 vCPUs (AMD EPYC)."]}}